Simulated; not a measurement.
{"formula": "InV3O8", "space_group": "P1", "property": "surface energy and band edges", "of": {"face": "(0 0 1)", "terminations": ["2 O, with InO at 0.46 Å beneath it as cut", "3 O, with V at 0.18 Å beneath it as cut"]}, "method": {"name": "r²SCAN+U (U = 1 eV on V) on a slab", "program": "dft"}, "notes": ["The cut breaks 8.6 V–O (2.15 to 2.21 Å) and 4.3 In–O (2.32 Å) bonds per nm², for the two new faces together.", "The slab's two sides differ, so its energy and stress are their means, and any pair of numbers is in the order of the terminations.", "With a U, the d or f electrons at a face may have several states, and no other was sought.", "The slab is bare and stoichiometric. A learned potential (PET-OMat) chose its cut.", "The remaining notes are on the crystal's structure and ground state.", "r²SCAN+U can choose the wrong magnetic order, or give one to a crystal that really has none.", "A U can give moments to a compound with one d electron that really has none, as it does the metal SrVO₃, and VO₂, whose ions really pair."], "caution": "Some of these results are doubtful; see the notes after them.", "structure": {"cell": {"a": 3.83, "b": 6.372, "c": 6.669, "alpha": 73.95, "beta": 89.73, "gamma": 72.76}, "sites": [["In", "1a", 0, 0, 0], ["V", "1a", 0.6109, 0.7723, 0.4014], ["V", "1a", 0.6499, 0.596, 0.9682], ["V", "1a", 0.9169, 0.167, 0.4214], ["O", "1a", 0.0674, 0.8628, 0.3628], ["O", "1a", 0.1934, 0.6276, 0.997], ["O", "1a", 0.4476, 0.1055, 0.3828], ["O", "1a", 0.565, 0.8722, 0.0656], ["O", "1a", 0.6637, 0.6689, 0.7095], ["O", "1a", 0.7458, 0.5009, 0.3748], ["O", "1a", 0.8506, 0.304, 0.0768], ["O", "1a", 0.9428, 0.1143, 0.6791]], "relaxed_in": "r²SCAN+U (U = 1 eV on V)", "starting_structure": "a calculated one from the Alexandria database", "slab": {"atoms": 72, "thickness_A": 19.2, "surface_cell": {"a": 6.39, "b": 7.66, "gamma": 107.7}}}, "values": {"mean_surface_energy_J_per_m2": null, "ionisation_energy_eV": null, "electron_affinity_eV": null}, "ground_state": {"method": "r²SCAN+U", "program": "dft", "energy_above_hull_meV_per_atom": 88, "magnetic_order": "ferromagnetic", "kind_of_order_is_decided_in_this_method": false}, "notes_on_the_results": {"notes": ["Those differ slightly, which adds to the error of any difference between the runs, and can by itself fail a check.", "As cut, the slab has an electric field inside, from a polar cut or from charge that passes between its sides, and it wasn't relaxed. Another termination of this face needn't have one. Such a field tilts a slab's levels, and makes its energy depend on its thickness. So its figures are unreliable, and none is given as a value.", "The remaining notes are on the crystal's structure and ground state.", "The crystal's relaxation began in space group Cm with 12 atoms in the primitive cell, and didn't keep that symmetry."], "on_the_method": {"known_error": "None applies, since it gives no value."}}, "run_times": {"this_property": ["The learned potential PET-OMat, first guess at the structure, which DFT may not use (24 atoms): 20 s on 4 vCPUs (AMD EPYC).", "The learned potential PET-OMat, screening and relaxations of candidate slabs, 6 runs: from 1.9 min (at most 96 atoms, 1 face) to 8.5 min (at most 96 atoms, 12 faces) on 16 vCPUs, summing to 26 min.", "r²SCAN+U single point, 21 runs (spin-polarised): from 15 s (24 atoms, 48 k-points) to 21 min (96 atoms, 56 k-points, cell with vacuum) on 16 vCPUs, summing to 77 min.", "r²SCAN+U single point, 2 runs (120 atoms, spin-polarised, cell with vacuum): 13 min (45 k-points) and 62 min (42 k-points) on 32 vCPUs.", "r²SCAN+U single point, 3 runs (spin-polarised, cell with vacuum): from 8.3 min (72 atoms, 9 k-points) to 86 min (120 atoms, 6 k-points) on 16 vCPUs (AMD EPYC), summing to 3.0 h.", "r²SCAN+U single point, 2 runs (spin-polarised, cell with vacuum): 45 min (72 atoms, 64 k-points) and 3.2 h (120 atoms, 42 k-points) on 32 vCPUs.", "r²SCAN+U relaxation in a fixed cell, 7 runs (spin-polarised): from 35 s (24 atoms, 42 k-points, 7 steps) to 8.4 min (72 atoms, 6 k-points, cell with vacuum, 27 steps) on 16 vCPUs (AMD EPYC), summing to 24 min.", "r²SCAN+U single point with band energies (72 atoms, 64 k-points, bands at 20 k-points, spin-polarised, cell with vacuum): 6.8 min on 16 vCPUs (AMD EPYC).", "r²SCAN+U single point with band energies (12 atoms, 64 k-points, bands at 1 k-point, spin-polarised): 23 s on 4 vCPUs (AMD EPYC).", "HSE06 single point with band energies (12 atoms, 64 k-points, bands at 2 k-points, spin-polarised): 53 s on 16 vCPUs (AMD EPYC).", "HSE06 single point (48 atoms, 9 k-points, spin-polarised, cell with vacuum): 68 min on 16 vCPUs (AMD EPYC).", "Together these used 268 vCPU-hours.", "These runs were for 6 cuts of its faces together."]}}